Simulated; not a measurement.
{"formula": "PbTiO3", "space_group": "P4mm", "property": "point defect", "of": {"defect": "interstitial O"}, "method": {"name": "HSE06 supercell at one k-point, with the atoms relaxed from where r²SCAN left them after a search in PBEsol, and corrected for its size, with r²SCAN's changes of energy in a larger supercell of 125 atoms", "program": "VASP 6.6.1, with our DFT code for the band gap and the permittivities, and pydefect 0.10.1 for the correction", "known_error": "This sort of defect wasn't checked systematically, but donors' levels deeper than 0.1 eV were 0.3 eV from measured ones on average, and anion vacancies' 0.5 eV; those tests had no larger supercell and no relaxation in the hybrid."}, "notes": ["Charges from +2 to −2 were calculated, in a supercell of 60 atoms whose images lie 9.7 Å apart. There, at one mean-value k-point, away from Γ, VASP relaxed 24 defect structures with PBEsol, and then, with r²SCAN, the best at each charge that the defect held. A relaxation stops, often at its first step in the second functional, once it is predicted to gain under 4 meV more in the first or 8 meV in the second, and that gain is counted. One that runs out of steps may have up to 50 meV left. The size correction (after Kumagai and Oba) uses a static permittivity of 17 to 52 by axis.", "Each charge's spin was chosen in PBEsol, at a k-point that splits degenerate levels, so a higher one may be the true one. Only its likeliest places were calculated, so a lower one may have been missed. Only the nearest neighbours are listed, so longer bonds may be left out.", "In such a compound of Pb and Ti, HSE06's gap may be too wide as well as too narrow, and the levels' depths err with it.", "The remaining notes are on the crystal's structure and ground state.", "The gap in r²SCAN is typically 20 to 30% too narrow, by our tests."], "caution": "Some of these results are doubtful; see the notes after them.", "values": {"host_band_gap_eV": 3.12, "stable_charges": null, "transition_levels": [{"charges": "+2/0", "above_valence_band_eV": null, "below_conduction_band_eV": null}, {"charges": "0/-2", "above_valence_band_eV": 1.39, "below_conduction_band_eV": 1.73}]}, "structure": {"cell": {"a": 3.842, "c": 4.486}, "sites": [["Pb", "1a", 0, 0, 0], ["Ti", "1b", 0.5, 0.5, 0.4515], ["O", "1b", 0.5, 0.5, 0.8397], ["O", "2c", 0.5, 0, 0.3486]], "relaxed_in": "r²SCAN", "starting_structure": "a measured one from the Crystallography Open Database"}, "ground_state": {"method": "r²SCAN", "program": "our DFT code", "energy_above_hull_meV_per_atom": 0, "magnetic_order": "none"}, "notes_on_the_results": {"notes": ["VASP then relaxed the perfect cell and six of the defect's structures in HSE06, on the same lattice. The perfect cell's atoms moved by up to 0.03 Å, which gained 0.11 eV, and the defect's structures were given the same moves beforehand. The valence-band top is the perfect cell's highest level, moved by r²SCAN's step from its k-point to the true top. The gap of 3.12 eV is HSE06's by our DFT code on r²SCAN's structure, plus the 0.06 eV by which relaxing widened it at the cell's k-point. These values leave out spin–orbit coupling, which narrows the ground state's gap by 0.02 eV.", "The study in r²SCAN has these doubts. At a charge of +2, but for the move of the valence-band top to HSE06's, holes are bound hardly more deeply than in the perfect crystal, if at all, and may lie on the host. So that charge isn't counted. The charge +1 misses being stable by 0.37 eV. But its hole is taken to move with the valence-band top from r²SCAN to HSE06, which adds 0.37 eV, while those at +2 aren't, in much the same structure. So it may be stable, and its energy and levels aren't settled. Whether a charge more positive than 0 is stable isn't known, since that turns on an energy that this method can't give. The hybrid started only from its structures, so a level beside a charge of +2 isn't settled here either.", "With r²SCAN, VASP also relaxed the states that are stable or nearly so in a larger supercell, of 125 atoms whose images lie 12.4 Å apart, and corrected them likewise. That changed their energies by +0.02 eV at +2, +0.08 eV at +1, −0.04 eV at 0, −0.05 eV at −1 and −0.08 eV at −2. HSE06 wasn't run in that cell, and its energies at those charges are given the same changes.", "As the Fermi level rises through the gap, the defect's charge seems to go from +2 to 0, then −2. (+2/0) isn't settled, and came out 0.17 eV above the valence-band top and 2.96 eV below the conduction-band bottom. It takes more than one electron at once, but there the charge +1 lies 0.09 eV higher, so near that a negative U isn't shown. (0/−2) lies 1.39 eV above the valence-band top and 1.73 eV below the conduction-band bottom. It takes more than one electron at once (negative U), and there the charge −1 lies 0.56 eV higher.", "Counting from the valence-band top, the study from r²SCAN's energies, in HSE06's gap of 3.06 eV on r²SCAN's structure, has (+2/0) at 0.21 eV; (0/−2) at 1.20 eV. Not all of that study's levels are settled.", "At a charge of −2, it has 2 Ti at 1.95 Å, 1 O at 2.22 Å and 1 Pb at 2.36 Å. At a charge of 0, it has 1 O at 1.43 Å, and one O atom has moved 0.8 Å away from it. At a charge of +2, it has 1 O at 1.42 Å.", "The defect's own relaxation in HSE06 gained 0.09 eV at +2, 0.05 eV at +1, 0.04 eV at 0, 0.03 eV at −1 and 0.03 eV at −2.", "The following capture's numbers are only for information, and aren't settled, since one of its two states isn't counted as stable. At a charge of +2 the defect can capture an electron from the conduction-band bottom, which frees 2.87 eV. The atoms then move, by 6.2 amu^½ Å in mass-weighted distance, and give 1.22 eV to phonons, so the emission peaks at 1.65 eV. Of that relaxation, 0.26 eV is the correction for the cell's size, mostly for the ions' polarisation beyond it. The motion and its forces are only those within the cell. By the forces that set off that motion, the phonons' mean energy is 49 meV, and so the Huang–Rhys factor is 25. That makes the band 0.58 eV wide at half its height in the cold, and 0.67 eV at 300 K. The two states' parabolas cross 0.55 eV up, which is the classical barrier to capture without light. Any error in HSE06's gap passes into these energies. This capture is at the level (+2/+1), 0.25 eV above the valence-band top and 2.87 eV below the conduction-band bottom. That isn't among the levels above, since the state at a charge of +1 misses being stable by 0.09 eV where it comes nearest. In that state, with one unpaired electron and 61% of the atoms' spin on two O, it has 1 O at 1.34 Å, and one O atom has moved 0.7 Å away from it.", "That near the valence-band top, and at so high a charge, (+2/0) may not lie in the gap at all, given the error of the correction for the cell's size.", "The remaining notes are on the crystal's structure and ground state.", "Its cell's c ends 8% longer than in the measured structure from which it began, which is beyond the usual error."]}, "run_times": {"this_property": ["Our DFT code, r²SCAN single point, 2 runs (5 atoms): 3 s (150 k-points) and 5 s (588 k-points) on 4 vCPUs (AMD EPYC).", "Our DFT code, HSE06 single point with band energies (5 atoms, 180 k-points, bands at 2 k-points): 19 s on 16 vCPUs (AMD EPYC).", "Our DFT code, r²SCAN single point with band energies (5 atoms, 256 k-points, bands at 4 k-points): 7 s on 4 vCPUs (Intel Xeon).", "Our DFT code, r²SCAN DFPT Γ-point phonons, permittivity and Born charges with their ground state (5 atoms, 150 k-points, further k-points of its own for the field's response): 19 s on 4 vCPUs (Intel Xeon 6975P-C).", "pydefect, finite-size charge corrections, 42 runs: 1 to 5 s each on 4 vCPUs, summing to 97 s.", "Its runs, timed or not, include those on the perfect crystal, and the semilocal search for the defect's structures."]}}